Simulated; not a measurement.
{"formula": "Sr3In", "space_group": "P4/mmm", "property": "magnetic ground state among collinear orders", "method": {"name": "r²SCAN", "program": "dft", "known_error": "On metals with no moment on V to Ni or in an f shell in our tests, it told rightly whether a magnet has a net moment or is an antiferromagnet in 4 of 7, gave moments to 7 of 18 that have no magnetic order, and made weak magnets' moments several times too large. Its competing phases and elements may have used any of our builds. Put on one zero, their energies agreed within 0.13 meV per atom in nine of ten, but about one magnetic run in fifty ended in another state."}, "notes": ["The moments are spins alone, and a site's is that within a sphere whose radius is about 0.4 of its atom's shortest bond.", "A label such as Sr1 counts that element's sites, in the structure's order.", "The polarisation is averaged over about 0.1 eV."], "caution": "Some of these results are doubtful; see the notes after them.", "structure": {"cell": {"a": 4.139, "c": 10.466}, "sites": [["Sr", "1a", 0, 0, 0], ["Sr", "2h", 0.5, 0.5, 0.3149], ["In", "1b", 0, 0, 0.5]], "relaxed_in": "r²SCAN", "starting_structure": "a calculated one from the Alexandria database"}, "values": {"magnetic_order": "ferromagnetic", "kind_of_order_is_decided_in_this_method": false, "net_moment_μB_per_formula_unit": 0.23, "magnetisation_T": 0.015, "site_moments_μB": {"Sr1": 0.04, "In": -0.04}, "spin_polarisation_at_fermi_level_percent": 18, "list_of_orders": [{"order": "parallel spins", "energy_meV_per_magnetic_atom": -0.8}, {"order": "no moments", "energy_meV_per_magnetic_atom": 0}]}, "ground_state": {"method": "r²SCAN", "program": "dft", "energy_above_hull_meV_per_atom": 65}, "notes_on_the_results": {"notes": ["By their coarse meshes of k-points, the list's energies can be several meV off.", "The magnetic order is undecided, since the lowest states are too close to rank with confidence. The values are for one of them. DFT often gives a metal weak moments that the real one lacks, so this one's may not be real.", "This is the lowest state found from five collinear starts. The list's distances and energies, per magnetic atom, are from rougher runs with fewer k-points, on the structure relaxed from parallel spins. With the two compared states relaxed and with the full k-points, the best other state lies 0.9 meV per magnetic atom higher. The atoms that count as magnetic here are 1/3 of the Sr and all of the In."]}}